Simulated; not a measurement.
{"formula": "TaVPd", "space_group": "P4/nmm", "property": "relaxed structure and formation energy", "method": {"name": "r²SCAN", "program": "dft", "known_error": "On alloys and other crystals with few anions or none in our tests, it missed measured formation enthalpies by 0.05 eV per atom and volumes by 1.5% on average. Its competing phases and elements may have used any of our builds. Put on one zero, their energies agreed within 0.13 meV per atom in nine of ten, but about one magnetic run in fifty ended in another state."}, "notes": ["A learned potential took the relaxation's first steps, and DFT finished it. No distortion of lower symmetry was looked for, except any that an order of spins or orbitals brings, so the crystal may be unstable against one.", "The values with spin–orbit coupling rest on a further run, with no atom moved. All the others leave it out.", "The hull is built from a list of measured and predicted phases of these elements, in the same method. Most of those were relaxed by a learned potential and then loosely by DFT, which in a few left the potential's cell as it was.", "In our tests the cohesive energies of 22 transition metals missed by 0.4 eV per atom on average, and a compound carries its elements' errors in proportion.", "The states at the Fermi level are averaged over about 0.1 eV.", "The formation energy is relative to bcc Ta, bcc V and fcc Pd (ferromagnetic in r²SCAN, unlike the real metal; the moments lower that metal by about 10 meV per Pd atom).", "Our list of phases has no other structure of this formula, so none was compared."], "structure": {"origin_choice": 2, "cell": {"a": 3.152, "c": 9.312}, "sites": [["Ta", "2c", 0.25, 0.25, 0.2463], ["V", "2c", 0.25, 0.25, 0.9256], ["Pd", "2c", 0.25, 0.25, 0.5936]], "relaxed_in": "r²SCAN", "before_relaxation": {"source": "a calculated one from the Alexandria database", "space_group": "P4/nmm", "origin_choice": 2, "cell": {"a": 3.174, "c": 9.372}, "sites": [["Ta", "2c", 0.25, 0.25, 0.2458], ["V", "2c", 0.25, 0.25, 0.9259], ["Pd", "2c", 0.25, 0.25, 0.5943]]}}, "values": {"formation_energy_eV_per_atom": -0.247, "energy_above_hull_meV_per_atom": 49, "cohesive_energy_eV_per_atom": 5.82, "band_gap_eV": 0.0, "states_at_fermi_level_per_eV_per_atom": 0.87, "unenhanced_sommerfeld_coefficient_mJ_per_K2_per_mol_of_atoms": 2.05, "density_g_per_cm3": 12.14, "volume_Å3_per_atom": 15.42, "magnetic_order": "none", "formation_energy_with_spin_orbit_eV_per_atom": -0.249, "band_gap_with_spin_orbit_eV": 0.0, "states_at_fermi_level_with_spin_orbit_per_eV_per_atom": 0.86, "dimensions_of_bonding": 3, "is_polar": false, "nearest_neighbours_Å": {"V–V": 2.62, "Ta–Pd": 2.68}, "neighbours": {"Ta": "5 Pd (4 at 2.68 and 1 at 3.23 Å), 5 V (4 at 2.74 and 1 at 2.99 Å) and 4 Ta at 3.15 Å", "V": "8 V (4 at 2.62 and 4 at 3.15 Å), 5 Ta (4 at 2.74 and 1 at 2.99 Å) and 1 Pd at 3.09 Å", "Pd": "5 Ta (4 at 2.68 and 1 at 3.23 Å), 8 Pd (4 at 2.83 and 4 at 3.15 Å) and 1 V at 3.09 Å"}, "lowest_mixture_of_other_formulas": [{"formula": "TaPd2", "space_group": "Immm", "share_of_atoms": 0.5, "formation_energy_eV_per_atom": -0.456, "structure_is_from": "the Materials Project"}, {"formula": "TaV2", "space_group": "P6_3/mmc", "share_of_atoms": 0.5, "formation_energy_eV_per_atom": -0.136, "structure_is_by_analogy": true}], "energy_above_that_mixture_meV_per_atom": 49}, "notes_on_the_results": {"notes": ["The TaV₂ in the mixture lies 15 meV per atom below a measured form, which is in space group Fd-3m (COD 1527465).", "No lower state came from starting with parallel or opposed spins."]}, "run_times": {"relaxation_and_ground_state": ["The learned potential PET-OMat, first guess at the structure, which DFT may not use (6 atoms): 11 s on 4 vCPUs (AMD EPYC).", "r²SCAN single point, 11 runs: from 5 s (6 atoms, 100 k-points, spin-polarised) to 23 s (12 atoms, 324 k-points, spin-polarised, light settings) on 4 vCPUs (AMD EPYC), summing to 1.9 min.", "r²SCAN single point, 2 runs (12 atoms, spin-polarised, light settings): 17 s (294 k-points) and 20 s (300 k-points) on 16 vCPUs (AMD EPYC).", "r²SCAN relaxation (6 atoms, 392 k-points, 6 steps): 15 s on 4 vCPUs (AMD EPYC).", "r²SCAN relaxation (6 atoms, 968 k-points, 5 steps): 9 s on 16 vCPUs (AMD EPYC).", "r²SCAN single point with band energies (6 atoms, 486 k-points, bands at 234 k-points): 17 s on 4 vCPUs (AMD EPYC).", "r²SCAN single point with density of states (6 atoms, 200 k-points, 1,600-point k-mesh for the density of states): 13 s on 4 vCPUs (AMD EPYC).", "r²SCAN+SOC single point with density of states (6 atoms, 200 k-points, 1,600-point k-mesh for the density of states): 14 s on 16 vCPUs (AMD EPYC).", "Together these used 27 vCPU-minutes."]}}